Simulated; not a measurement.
{"formula": "Ca2CuNSe", "space_group": "P4/mmm", "property": "electronic permittivity and Born charges", "method": {"name": "HSE06 perturbation theory, with the ions held, on the structure from r²SCAN", "program": "dft", "known_error": "In our tests of HSE06 on 19 crystals without moments, the electronic permittivity was typically 2% from the measured one, and at worst 35% too low."}, "notes": ["The indices and the reflectance, at normal incidence, hold well below the gap and above the vibrations, and the polarisability is by Clausius and Mossotti's relation. A single permittivity is a mean over directions, and the single index and the reflectance follow from the mean electronic permittivity. The principal indices are listed lowest first, and the birefringence is their spread.", "Tensors have x along a and y in the plane of a and b, and a Born tensor is that of the atom at its site's listed position, with a row for each direction of the field.", "The structure's stability wasn't tested in HSE06.", "The remaining notes are on the crystal's structure and ground state.", "r²SCAN puts Cu's and Ag's filled d levels too high, so such a compound's gap is typically 0.6 to 1.1 eV too narrow, and can close."], "caution": "Some of these results are doubtful; see the notes after them.", "structure": {"cell": {"a": 4.934, "c": 3.751}, "sites": [["Ca", "2e", 0, 0.5, 0.5], ["Cu", "1a", 0, 0, 0], ["N", "1b", 0, 0, 0.5], ["Se", "1c", 0.5, 0.5, 0]], "relaxed_in": "r²SCAN", "starting_structure": "a calculated one from the Alexandria database"}, "values": {"electronic_permittivity": 6.49, "refractive_index": 2.55, "principal_refractive_indices": [2.525, 2.525, 2.592], "birefringence": 0.067, "reflectance_below_the_gap": 0.19, "electronic_polarisability_Å3_per_formula_unit": 14.1, "electronic_permittivity_tensor": [[6.38, 0, 0], [0, 6.38, 0], [0, 0, 6.72]], "born_charges_e": [{"site": "Ca", "mean": 2.55, "tensor": [[2.55, 0, 0], [0, 2.75, 0], [0, 0, 2.35]]}, {"site": "Cu", "mean": 0.38, "tensor": [[-0.33, 0, 0], [0, -0.33, 0], [0, 0, 1.82]]}, {"site": "N", "mean": -2.88, "tensor": [[-2.36, 0, 0], [0, -2.36, 0], [0, 0, -3.94]]}, {"site": "Se", "mean": -2.6, "tensor": [[-2.61, 0, 0], [0, -2.61, 0], [0, 0, -2.58]]}]}, "ground_state": {"method": "r²SCAN", "program": "dft", "energy_above_hull_meV_per_atom": 83, "magnetic_order": "none"}, "notes_on_the_results": {"notes": ["Where the gap without exact exchange is narrow or closed, as it is here, HSE06's electronic permittivity can be far off."]}, "run_times": {"this_property": ["HSE06 single point (5 atoms, 96 k-points): 8 s on 16 vCPUs (Intel Xeon).", "HSE06 DFPT permittivity and Born charges with their ground state (5 atoms, 96 k-points, 1,200-point k-mesh for the field's response in a reduced basis, 36-point k-mesh for the exact exchange in that response): 6.3 min on 16 vCPUs (Intel Xeon).", "Together these used 1.7 vCPU-hours."]}}